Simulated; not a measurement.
{"title": "Diffusion of Mn through IrAl, by Al vacancies", "series": ["Guests in IrAl, on the Al site", "Mn in intermetallic compounds, on a host atom's site"], "method": "Plane-wave PAW DFT in our DFT code, in a neutral periodic cell of the ideal crystal, of fixed size, at 0 K, with no zero-point energy or spin–orbit coupling. The learned potential PET-OMat-S 1.0 proposed starting structures, and gives none of the values. r²SCAN relaxed them with quicker settings: a 2×2×2 k-mesh, a smearing of 0.2 eV, coarser grids, larger cores for a host's late metals, and plane waves that fade out around 390 eV. r²SCAN's energies are single points at those structures, on a 5×5×5 mesh (interpolated from a coarser one) with that cutoff at 570 eV and a search for lower electronic and magnetic states, and are extrapolated from a smearing of 0.1 eV to none. PBEsol, RPBE and optB86b-vdW gave single points on the coarse mesh, with spin only where r²SCAN has moments and with those structures stretched to each one's own lattice, and take r²SCAN's correction for the mesh.", "search": "The potential found 12 forms and tried 57 paths between them. r²SCAN then made 21 relaxations, screened the saddles that could matter by single points, and made 7 climbing-image elastic bands, from bent starts. No saddle's vibrations were calculated. The search allows one vacancy, within 5.4 Å of the guest, and at most one host atom on a wrong site, so it leaves out clusters of vacancies. This is diffusion through the perfect lattice, while in a real film grain boundaries are often much faster.", "definitions": "The migration barrier is the highest saddle of the lowest path found on which the guest can travel without end, over the defect's lowest form. The pair has to travel as a whole, so the vacancy must also get round the guest, or leave it and come back. A binding energy is positive where the two attract. The activation energies are the highest saddle over the lone guest on its site, with and without the cost of making the vacancy, and hold at low temperature while few guests are paired. But where a vacancy costs less than the binding energy, most guests on these sites are paired in equilibrium, so the one with equilibrium vacancies counts from the pair, and equals the migration barrier. Clusters aren't allowed for. A guest that prefers another sort of site has to pay that difference too. A removed host atom joins its own pure element (face-centred cubic Ir; face-centred cubic Al), so energies for different sites aren't for one equilibrium. A relaxation volume is by how much the defect would swell a free crystal, and directions are on the conventional cell's three axes.", "known_errors": "Against measurements, the main method's activation energies with equilibrium vacancies, taken at a pure element's chemical potential or midway between the two and not at these records' narrower limits, were 51% off on average (2.25 eV, and at worst 101% too high, for Mo in MoSi₂) for 10 cases in TiC, ZrC, NbC, NiAl, MoSi₂, TiSi₂, CoSi₂ and TiN, and 9 were too high. That misses our mark for the values. The other functionals erred alike. The cell's size and the search's limits explain a part. The rest, which wasn't tested, is probably that real samples are off stoichiometry, and diffuse by clusters of defects or along boundaries. So diffusion in a real film may be many decades faster. The barrier wasn't checked apart from the other terms. In tests, a final mesh 1.6 times as dense moved 9 barriers by 0.01 eV on average (0.4% of their size, and 0.03 eV at most), and 21 vacancies' formation energies by 0.03 eV on average (1.4% of their size, and 0.13 eV at most). Cells of twice the size moved 14 barriers by 0.09 eV on average (3.0% of their size, and 0.39 eV at most), and 12 vacancies' formation energies by 0.07 eV on average (2.3% of their size, and 0.29 eV at most). VASP in our DFT code's place moved 7 barriers by 0.01 eV on average (0.3% of their size, and 0.02 eV at most), and 4 vacancies' formation energies by 0.01 eV on average (0.3% of their size, and 0.02 eV at most). The search can miss a lower path or form. Of 53 routes that a test searched again, twice as hard and with other potentials, 4 ended with a saddle or a resting form over 0.1 eV lower, and 2 with one that much higher, by up to 23% of the barrier. Binding energies are less sure in proportion. The denser mesh moved 7 of them by 0.03 eV on average (9% of their size, and 0.06 eV at most), and the larger cells moved 10 by 0.04 eV (10%, and 0.14 eV at most).", "host": {"name": "IrAl", "structure": "CsCl type", "space_group": "Pm-3m (221)", "r²SCAN lattice constants, Å": [2.994, 2.994, 2.994], "r²SCAN bulk modulus, GPa": 250, "supercell": "108 sites, at least 12.7 Å from their images", "formation energy, eV per atom": {"r²SCAN": -1.04, "PBEsol": -0.93, "RPBE": -0.92, "optB86b-vdW": -0.93}, "r²SCAN mean Bader charges, e": {"Ir": -2.33, "Al": 2.33}}, "values": {"migration barrier, eV": {"r²SCAN": 3.01, "PBEsol": 3.0, "RPBE": 2.68, "optB86b-vdW": 2.82}, "vacancy's formation energy, eV": {"against pure Al": {"r²SCAN": 1.37, "PBEsol": 1.52, "RPBE": 1.24, "optB86b-vdW": 1.32}}, "binding energy of the lowest pair, eV": {"r²SCAN": -0.15, "PBEsol": -0.12, "RPBE": -0.14, "optB86b-vdW": -0.14}, "activation energy at a fixed concentration of vacancies, eV": {"r²SCAN": 3.16, "PBEsol": 3.12, "RPBE": 2.81, "optB86b-vdW": 2.95}, "r²SCAN binding energy of a pair 5.19 Å apart, partly with the quicker settings, eV": -0.15, "the path's highest hop that moves the guest": {"in which": "the guest moves 2.9 Å", "its top over the lowest pair, eV": {"r²SCAN": 3.01, "PBEsol": 3.0, "RPBE": 2.68, "optB86b-vdW": 2.82}}, "directions": "That barrier is for travel in all three dimensions.", "agreement": "r²SCAN, PBEsol, RPBE and optB86b-vdW put the migration barrier from 2.68 to 3.01 eV, a spread of 11% of r²SCAN's value."}, "rates": {"about": "Each is log₁₀ of a rate in s⁻¹, as ν exp(−E/kT) with that functional's energy. ν is 5.5 THz, the frequency in a sine-shaped well of the limiting hop's r²SCAN height, length and mass. That leaves out the entropy and the number of equivalent hops, which can add two or more decades, and an error of 0.1 eV is 0.75 decades at 400 °C.", "one pair's passages over the highest saddle": {"100 °C": {"r²SCAN": -27.9, "PBEsol": -27.8, "RPBE": -23.4, "optB86b-vdW": -25.3}, "400 °C": {"r²SCAN": -9.8, "PBEsol": -9.7, "RPBE": -7.3, "optB86b-vdW": -8.4}, "800 °C": {"r²SCAN": -1.4, "PBEsol": -1.4, "RPBE": 0.2, "optB86b-vdW": -0.5}}}, "the lowest form, in r²SCAN": {"form": "The guest is on a site of Al, 0.01 Å from its centre. Empty site: Al (4.2 Å from the guest).", "guest's nearest atoms' distances, Å": {"Ir": [2.61, 2.61, 2.63, 2.63, 2.63, 2.63, 2.64, 2.64], "Al": [2.95, 2.95, 2.97, 2.97, 2.98, 2.98]}, "guest's Bader charge, e": 0.96, "guest's Bader volume, Å³": 9.1, "guest's moment, μB": 3.82, "relaxation volume, Å³": -5.9, "atoms around the guest (x y z from it, Å)": "Ir 1.50 -1.52 1.51; Ir 1.50 1.52 1.51; Ir -1.53 1.51 1.52; Ir 1.51 1.51 -1.53; Ir 1.51 -1.51 -1.53; Ir -1.53 -1.51 1.51; Ir -1.53 -1.52 -1.53; Ir -1.53 1.52 -1.53; Al 0.01 2.95 0.01; Al 0.01 -2.95 0.01; Al 2.96 0.00 0.06; Al 0.06 0.00 2.97; Al -2.98 0.00 -0.01; Al -0.01 0.00 -2.98"}, "the highest saddle, in r²SCAN": {"on a hop in which": "the guest moves 2.9 Å", "guest's nearest atoms' distances, Å": {"Ir": [2.37, 2.38, 2.38, 2.39]}, "guest's Bader charge, e": 0.91, "guest's Bader volume, Å³": 11.4, "guest's moment, μB": 4.0, "relaxation volume, Å³": 2.4, "atoms around the guest (x y z from it, Å)": "Ir 0.00 -1.68 1.67; Ir 0.00 1.70 1.66; Ir 0.00 -1.67 -1.70; Ir 0.00 1.69 -1.68; Al -1.47 0.01 2.93; Al 1.47 0.01 2.93; Al -1.48 -2.94 -0.01; Al 1.48 -2.94 -0.01; Al -1.48 0.01 -2.96; Al 1.48 0.01 -2.96; Al -1.48 2.96 -0.01; Al 1.48 2.96 -0.01"}, "path": {"about": "Energies here are r²SCAN's with the quicker settings, over form A, which is the lowest with the final ones. These hops can be repeated without end, and each round advances the guest by 2.12 Å along [1 0 -1] on average.", "forms": {"A": {"energy, eV": 0.0, "form": "The guest is on a site of Al, 0.01 Å from its centre. Empty site: Al (4.2 Å from the guest)."}, "B": {"energy, eV": 0.15, "form": "The guest is on a site of Al, 0.05 Å from its centre. Empty site: Al (2.9 Å from the guest)."}}, "hops": [{"from": "A", "to": "B", "in which": "an atom of Al moves 2.86 Å", "top, eV": 2.45}, {"from": "B", "to": "B", "in which": "the guest moves 2.9 Å", "top, eV": 3.0}, {"from": "B", "to": "A", "in which": "an atom of Al moves 2.86 Å", "top, eV": 2.45}]}, "notes_on_the_results": {"doubts": ["In r²SCAN this ideal crystal would gain by forming vacancies at any chemical potentials, so a real one probably differs from it, and nothing is given for an equilibrium."]}, "run_times": ["r²SCAN relaxation of the perfect supercell, in our DFT code (108 atoms): 48 s on 16 vCPUs (AMD EPYC).", "r²SCAN single points at the full cutoff, on the fine mesh with a search for lower electronic states, and on the coarse mesh, in our DFT code, 5 runs (107 to 108 atoms): 31 to 41 s each on one H100.", "single points in PBEsol, RPBE, optB86b-vdW, in our DFT code, 4 runs (107 to 108 atoms): 11 to 57 s each on one H100.", "relaxations of a reference crystal or molecule in each functional, in our DFT code, 8 runs (1 to 2 atoms): 6 to 145 s each on 8 vCPUs (AMD EPYC, Intel Xeon).", "a search for forms and paths with the learned potential PET-OMat-S 1.0, which only proposes structures (107 atoms): 708 s on 8 vCPUs (AMD EPYC).", "a stretch of the search for the lowest path, which is many r²SCAN relaxations and elastic bands, in our DFT code (107 atoms): 408 s on one H100.", "a search for single sites' forms with the learned potential PET-OMat-S 1.0, which only proposes structures, 2 runs (107 to 108 atoms): 49 to 178 s each on 4 vCPUs (AMD EPYC, Intel Xeon).", "r²SCAN relaxations of one site, in our DFT code, 2 runs (107 to 108 atoms): 69 to 273 s each on 8 vCPUs (AMD EPYC, Intel Xeon)."]}